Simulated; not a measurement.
{"material": "amorphous Ca₆₀Al₂₀Ga₂₀", "nominal_atomic_percent": {"Al": 20.0, "Ca": 60.0, "Ga": 20.0}, "how_its_cells_were_made": "The learned potential PET-MAD-S 1.6 cooled 6 melts of about 100 atoms (starting temperature 1400 to 1600 K) at 16 to 17 K/ps, with its pressure corrected to DFT's, to 45% of their starting temperature, and then to 300 K in a few ps. VASP, in r²SCAN at one k-point, without spin, then relaxed each glass's atoms and volume at 0 K. So fast a quench leaves more disorder than a real glass has, and the composition may really crystallise or unmix.", "cell": "Number 3 of 6. One cell's values scatter about the glass's.", "atoms_in_the_cell": {"Al": 20, "Ca": 60, "Ga": 20}, "structure": {"method": "A learned potential's quench, relaxed in r²SCAN by VASP.", "cubic_cell_side_angstrom": 14.439, "positions_angstrom": {"Al": [[11.75, 0.84, 11.4], [12.33, 12.98, 12.7], [11.33, 6.35, 9.75], [12.16, 1.84, 1.61], [7.25, 14.21, 7.36], [5.28, 5.65, 10.41], [4.6, 14.01, 7.13], [2.45, 6.4, 4.18], [6.03, 12.29, 12.79], [4.99, 7.47, 8.43], [0.81, 5.31, 2.32], [7.88, 1.52, 9.42], [3.98, 11.34, 11.45], [3.59, 0.17, 4.59], [10.94, 2.17, 13.71], [8.36, 11.61, 6.69], [10.35, 11.3, 12.05], [9.86, 6.49, 7.48], [1.24, 5.36, 11.83], [0.1, 2.77, 2.01]], "Ca": [[8.66, 5.45, 4.7], [5.81, 10.9, 8.54], [13.61, 7.72, 11.3], [7.52, 4.72, 8.48], [9.68, 3.77, 11.29], [5.01, 5.7, 5.77], [12.86, 11.34, 9.95], [6.24, 12.9, 4.66], [13.08, 3.72, 10.77], [2.7, 8.53, 10.55], [14.04, 1.14, 13.64], [5.61, 13.9, 10.21], [6.21, 7.5, 2.16], [12.06, 10.81, 3.86], [2.07, 12.58, 9.34], [6.71, 13.91, 1.05], [11.83, 4.16, 7.44], [6.07, 9.28, 5.4], [6.42, 8.68, 11.2], [13.19, 1.39, 4.57], [10.21, 7.71, 2.08], [2.66, 5.15, 8.75], [4.97, 2.46, 8.52], [5.96, 3.59, 1.5], [8.08, 10.35, 14.17], [2.97, 11.76, 5.74], [4.58, 6.25, 13.39], [4.35, 9.96, 14.22], [3.12, 12.54, 2.18], [2.71, 3.18, 3.76], [9.57, 9.68, 9.26], [12.35, 10.23, 14.4], [13.06, 4.88, 14.22], [10.18, 13.64, 5.3], [0.98, 11.63, 12.9], [8.58, 11.1, 3.11], [6.04, 1.95, 5.0], [2.37, 3.57, 14.41], [1.21, 7.59, 0.02], [9.74, 13.22, 9.12], [8.73, 14.27, 12.22], [6.24, 2.83, 12.08], [3.63, 0.0, 13.5], [10.55, 13.6, 0.78], [13.95, 13.22, 1.82], [10.13, 7.77, 12.46], [9.08, 4.79, 0.19], [14.05, 8.02, 3.47], [3.08, 9.1, 2.98], [2.18, 8.34, 6.73], [9.61, 8.95, 5.67], [9.18, 2.23, 6.65], [13.03, 0.67, 8.39], [12.76, 8.35, 7.47], [1.71, 1.88, 10.57], [12.09, 4.55, 3.17], [0.21, 5.15, 5.76], [1.85, 1.16, 6.87], [9.27, 1.95, 2.73], [13.94, 12.12, 6.36]], "Ga": [[7.84, 11.47, 11.08], [3.44, 5.93, 1.8], [3.54, 4.02, 11.54], [7.46, 5.7, 11.89], [7.49, 7.82, 7.72], [5.7, 10.71, 2.47], [14.23, 5.95, 8.91], [1.15, 13.91, 4.28], [1.81, 0.81, 1.71], [8.77, 6.95, 10.0], [0.8, 10.35, 1.31], [0.27, 3.29, 8.15], [4.46, 1.06, 2.3], [11.14, 11.28, 7.08], [11.57, 6.65, 5.21], [10.5, 1.78, 9.28], [14.17, 13.99, 11.02], [7.45, 7.32, 13.92], [0.7, 11.02, 3.81], [8.32, 1.91, 14.28]]}}, "density": {"method": "The volume that VASP's r²SCAN gave after the learned potential's quench.", "known_error": "Against 31 measured amorphous metals it was 3% high on average, and its root-mean-square error in a change was 9%.", "g_per_cm3": 2.39}, "resistivity": {"method": "Calculated by the Kubo–Greenwood formula, in r²SCAN without spin, by our plane-wave PAW DFT code, at 500 eV on a shifted 3×3×3 mesh. The formula's delta function is broadened to a half-width of 0.1 eV at 1/e of its height. The conductivity is averaged over the axes. The structure is VASP's relaxed one, with no thermal motion, so the temperature enters only by the Fermi function. Spin–orbit coupling, localisation beyond the cell, and a real sample's impurities, voids and surfaces are left out.", "known_error": "It narrowly missed our bar on 93 measured amorphous metals with under 40% of Mn, Fe and Co. It was about 10% low on average, and the root-mean-square error of the logarithm was 26% (32% among films), against 53% for one constant. By a split made afterwards, the 71 that are based on transition metals give 21% against 28%, with 83% of clearly different pairs in the right order, where our bar is 85%. All ten that measure over 300 µΩ cm came out at 0.4 to 0.7 of that. Only one of the 93 held nitrogen, and none was a boride or phosphide of an early transition metal.", "cautions": ["Some of these results are doubtful; see the notes after them."], "at_300_k_microohm_cm": 265.0, "at_other_broadenings_microohm_cm": {"0.05 eV": 272.0, "0.2 eV": 257.0, "0.4 eV": 238.0}, "notes_on_the_results": {"cautions": ["In this cell, the program found no broadening at which the conductivity is level at 300 K.", "The ten checked alloys that were calculated at over 200 µΩ cm came out at 0.5 to 1.4 of their measured values, and mostly too low."]}}, "density_of_states": {"method": "Our sums over the same levels, in r²SCAN without spin, by our plane-wave PAW DFT code, each broadened by exp(−x²/s²) with s = 0.15 eV, and counting both spins.", "known_error": "It wasn't checked against measurements. A measured Sommerfeld coefficient is larger than the bare one, by the electrons' coupling to vibrations and spins.", "at_the_fermi_level_per_ev_and_atom": 0.61}, "run_times": ["r²SCAN ground state and Kubo–Greenwood sums in our DFT code (100 atoms): 474 s on 16 vCPUs (AMD EPYC)."]}